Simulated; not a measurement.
{"formula": "CsYCdCl6", "space_group": "P312", "property": "spin–orbit splittings at the band edges", "method": {"name": "r²SCAN with spin–orbit coupling", "program": "dft", "known_error": "In our tests on 11 semiconductors with no atom heavier than tellurium, r²SCAN's split-off energies were typically 5% under the measured ones (in Carrier and Wei, arXiv:cond-mat/0403409), while its gaps are usually too narrow, and its spin splittings have had only one test against measurement (Sakano et al., arXiv:1205.3005)."}, "notes": ["The bands, and so the gap, were made self-consistent with spin–orbit coupling, with no atom moved.", "Coordinates of k are in the reciprocal axes of the conventional cell.", "The remaining notes are on the crystal's structure and ground state.", "The gap of a halide in r²SCAN+rVV10 is typically 25 to 35% too narrow, by our tests."], "structure": {"cell": {"a": 6.851, "c": 7.595}, "sites": [["Cs", "1a", 0, 0, 0], ["Y", "1d", "1/3", "2/3", 0.5], ["Cd", "1f", "2/3", "1/3", 0.5], ["Cl", "6l", -0.001, 0.3749, 0.2994]], "relaxed_in": "r²SCAN+rVV10", "starting_structure": "a calculated one from the Alexandria database"}, "values": {"r²SCAN_gap_without_the_coupling_eV": 4.88, "r²SCAN_gap_with_the_coupling_eV": 4.86, "valence_top_at": "near k = (0, 0, 0.08)", "conduction_bottom_at": "Γ", "valence_spin_splitting_meV": 17, "valence_spin_splitting_coefficient_α_eV_Å": 0.13, "conduction_spin_splitting_meV": 0, "conduction_spin_splitting_coefficient_α_eV_Å": "under 0.05"}, "ground_state": {"method": "r²SCAN+rVV10", "program": "dft", "energy_above_hull_meV_per_atom": 42, "magnetic_order": "none"}, "notes_on_the_results": {"notes": ["Without the coupling, neither edge is a threefold level that lies clear of the other bands, so no split-off energy is given.", "Spins at the valence edge: the band's two branches lie 17 meV apart. The edge lies 0.069 Å⁻¹ from Γ, where time reversal makes them meet, and 5.8 meV higher than the band there. Near Γ they part by 2αk, with a linear coefficient α of 0.13 eV Å along [0 0 1] and next to nothing across it. The spins keep mostly to one axis, along [0 0 1]. Their component along it makes up 100% of their squared length, with each direction of k weighted by its splitting squared. Rashba's pattern makes up 0% of the spins' squared length, with the same weights.", "Spins at the conduction edge: the band's two branches lie within 1 meV of each other. Near Γ they have no splitting that is linear in k, or one with a coefficient under 0.05 eV Å."]}, "run_times": {"this_property": ["r²SCAN single point, 2 runs (9 atoms): 9 s (48 k-points) and 21 s (150 k-points) on 4 vCPUs (Intel Xeon).", "r²SCAN single point with band energies, 3 runs (9 atoms, 48 k-points): from 18 s (bands at 3 k-points) to 21 s (bands at 7 k-points) on 4 vCPUs (Intel Xeon), summing to 60 s.", "r²SCAN+SOC single point with band energies (9 atoms, 48 k-points, with a search for the band edges over many further k-points): 39 s on 16 vCPUs (Intel Xeon).", "Together these used 16 vCPU-minutes."]}}